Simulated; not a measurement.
{"series": "A molecule breaks one of a surface atom's bonds (the proton's relay: none; the surface: α-quartz SiO₂(10-10) with 7.6 vicinal silanols per nm²; the site: 1; the bond: to *O (a back bond); the atom's end groups: (OH); the atom's bonds to the solid: 3)", "what_changes": "the etchant", "about": "These values are gathered from the members' own records, and the series may have further members that aren't given here. A pair of members is compared in the methods that have both. The methods disagree on it if two put it in opposite orders, each by more than any stated margin, and it's otherwise too close to tell if one is within that margin. Signs are counted likewise. A percentage is null where the mean size is within the margin. Agreement between methods doesn't show that they're right.", "quantities": [{"quantity": "the barrier from the lowest earlier minimum on the surface to the saddle, in eV"}, {"quantity": "the largest rise on the whole way from the reactants to the products, any desorption included, in eV"}, {"quantity": "the saddle's energy from the gas, in eV"}, {"quantity": "the adsorption energy, in eV", "methods_and_checks": ["Plane-wave PAW DFT on slabs in VASP 6.6.1, with no zero-point terms. A learned potential proposed the structures, r²SCAN+rVV10 converged them, and any other method is a single point on those. Where 17 saddles from the same search were set against experiments, mostly for small molecules on silicon and metals, r²SCAN+rVV10's energy from the gas was off by 0.38 eV on average (70% of their mean size), and too low in 16. Against seven measured activation energies of eliminations from silanes, halodisilanes and germanes in the gas, r²SCAN+rVV10 with zero-point terms was off by 0.18 eV on average (8%), and missed our mark on the changes between like reactions (0.28 eV off, or about 100% of their mean size). On those molecules ωB97M-V (7%) and CCSD(T) (5%) met our marks. The highest step of one atom's removal didn't predict the measured activation energies of eight whole etches of Si and SiO₂, and missed our mark. Three of those, all by halogens or their atoms, had a stage for which no path to a stable product was found, and the other five were off by 0.8 eV on average (about 80%). These checks, and any counts of repeated searches, are from calculations in our DFT code, another code. The quickest 26 of 28 steps that were searched afresh in both codes had the same sort of outcome, though in one a search found only a part of the path. Their r²SCAN+rVV10 barriers and other energies differed by a mean 0.018 eV (under 2%), and by at most 0.05 eV but for two reaction energies (0.13 and 0.28 eV), whose searches probably found different products. The other 2 weren't compared. RPBE has no dispersion term, so can put a state that dispersion binds, as it does a large adsorbed molecule, far too high. The methods' agreement is therefore also counted without it. A value “on a cluster” is a hybrid's on the slab, corrected to the named method on a cluster that is cut from it, and so isn't independent of that hybrid's."], "agreement": {"margin": 0.03, "all methods but CCSD(T) on a cluster and RPBE and ωB97M-V on a cluster": {"on_each_pair's_order": {"agree": 2, "disagree": 0, "too_close_to_tell": 1}}, "all methods": {"on_each_pair's_order": {"agree": 2, "disagree": 0, "too_close_to_tell": 1}}, "HSE06-D3(BJ) against r²SCAN+rVV10": {"on_each_pair's_order": {"agree": 2, "disagree": 0, "too_close_to_tell": 1}, "mean_difference": 0.02, "mean_absolute_difference_as_percent_of_the_mean_size": 4.6}, "rev-vdW-DF2 against r²SCAN+rVV10": {"on_each_pair's_order": {"agree": 2, "disagree": 0, "too_close_to_tell": 1}, "mean_difference": 0.0433, "mean_absolute_difference_as_percent_of_the_mean_size": 7.4}, "CCSD(T) on a cluster against r²SCAN+rVV10": {"on_each_pair's_order": {"agree": 2, "disagree": 0, "too_close_to_tell": 1}, "mean_difference": 0.0367, "mean_absolute_difference_as_percent_of_the_mean_size": 6.3}, "RPBE against r²SCAN+rVV10": {"on_each_pair's_order": {"agree": 2, "disagree": 0, "too_close_to_tell": 1}, "mean_difference": 0.373, "mean_absolute_difference_as_percent_of_the_mean_size": 64.0}, "ωB97M-V on a cluster against r²SCAN+rVV10": {"on_each_pair's_order": {"agree": 2, "disagree": 0, "too_close_to_tell": 1}, "mean_difference": 0.0333, "mean_absolute_difference_as_percent_of_the_mean_size": 5.7}}}, {"quantity": "the reaction energy, in eV", "methods_and_checks": ["Plane-wave PAW DFT on slabs in VASP 6.6.1, with no zero-point terms. A learned potential proposed the structures, r²SCAN+rVV10 converged them, and any other method is a single point on those. Where 17 saddles from the same search were set against experiments, mostly for small molecules on silicon and metals, r²SCAN+rVV10's energy from the gas was off by 0.38 eV on average (70% of their mean size), and too low in 16. Against seven measured activation energies of eliminations from silanes, halodisilanes and germanes in the gas, r²SCAN+rVV10 with zero-point terms was off by 0.18 eV on average (8%), and missed our mark on the changes between like reactions (0.28 eV off, or about 100% of their mean size). On those molecules ωB97M-V (7%) and CCSD(T) (5%) met our marks. The highest step of one atom's removal didn't predict the measured activation energies of eight whole etches of Si and SiO₂, and missed our mark. Three of those, all by halogens or their atoms, had a stage for which no path to a stable product was found, and the other five were off by 0.8 eV on average (about 80%). These checks, and any counts of repeated searches, are from calculations in our DFT code, another code. The quickest 26 of 28 steps that were searched afresh in both codes had the same sort of outcome, though in one a search found only a part of the path. Their r²SCAN+rVV10 barriers and other energies differed by a mean 0.018 eV (under 2%), and by at most 0.05 eV but for two reaction energies (0.13 and 0.28 eV), whose searches probably found different products. The other 2 weren't compared. RPBE has no dispersion term, so can put a state that dispersion binds, as it does a large adsorbed molecule, far too high. The methods' agreement is therefore also counted without it. A value “on a cluster” is a hybrid's on the slab, corrected to the named method on a cluster that is cut from it, and so isn't independent of that hybrid's."], "agreement": {"margin": 0.03, "all methods but RPBE": {"on_each_pair's_order": {"agree": 3, "disagree": 0}}, "all methods": {"on_each_pair's_order": {"agree": 3, "disagree": 0}}, "HSE06-D3(BJ) against r²SCAN+rVV10": {"on_each_pair's_order": {"agree": 3, "disagree": 0}, "mean_difference": 0.0967, "mean_absolute_difference_as_percent_of_the_mean_size": 42.0}, "rev-vdW-DF2 against r²SCAN+rVV10": {"on_each_pair's_order": {"agree": 3, "disagree": 0}, "mean_difference": 0.07, "mean_absolute_difference_as_percent_of_the_mean_size": 30.4}, "RPBE against r²SCAN+rVV10": {"on_each_pair's_order": {"agree": 3, "disagree": 0}, "mean_difference": 0.397, "mean_absolute_difference_as_percent_of_the_mean_size": 172.5}}}]}